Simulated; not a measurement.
{"material": "amorphous SiO₂/largely crystalline HfO₂ with an oxide layer of 75% Li and 25% Mo", "family": "dipole layers between amorphous silica and largely crystalline hafnia", "design": {"dopant": "Mo", "codopant": "Li", "share": 75}, "added_cations_1e14_per_cm2": {"Li": 5.44, "Mo": 1.81}, "method": "Learned potentials made this structure. NEP89 quenched the two films, and PET-MAD relaxed them, and then, with every mass set to 25 u, melted the middle of the stack at 5000 K, held it at 3200 K for 4.5 ps, cooled it to 1400 K in 9 ps and then to 100 K, and relaxed it. r²SCAN at 500 eV (PAW, Γ point, dipole correction) then relaxed it for up to 12 steps, towards 0.12 eV/Å. Atoms tagged 0 stayed where the potentials put them, and those tagged 2 moved as one body. The undoped stacks' and crystalline oxides' values were calculated beforehand in the DFT code, with the same PAW files. A threshold shift is the vacuum step of a blank, which is the same stack with a layer of HfO₂, less this stack's.", "check_against_measurements": "This method missed its check: for six elements, differences between mean shifts were 0.32 V off, where 0.25 was allowed and predicting no change gives 0.44. That supports a large change's direction, and not its size. The other quantities are unchecked. No measured shift was compared for Li. No measured shift was compared for Mo.", "limits": "There is no silicon channel, gate metal or fixed charge, and the layer was put at the interface by hand. The potentials have no explicit long-range electrostatics. PET-MAD's energies favour large dipoles more than r²SCAN's do, so it probably exaggerates differences between layers. The slab's free faces can set its gap. The melt's height is fixed by an assumed volume for each oxide, which the added thickness mostly repeats.", "note": "This is one small glass. Its step scatters from glass to glass by 0.6 to 1.2 V, depending on the layer, so only the mean of many is a prediction. A state's shares are as the DFT code divides it among the atoms, and another division would give other shares.", "zero_of_the_shifts": "The blank only adds HfO₂ to HfO₂, which should shift nothing, yet its vacuum step lies 0.26 ± 0.05 V from that of the stack with no layer, for an unknown cause. So the zero of these shifts is unsure by about that much, and those from the blank were mostly more negative than the measured ones.", "threshold_shift_of_all_cells_V": {"mean": -0.818, "standard_error": 0.082, "cells": 128, "mean_from_the_stack_with_no_layer": -0.553}, "r2SCAN": {"vacuum_step_hafnia_less_silica_eV": -1.22, "slab_gap_eV": 2.154, "highest_filled_state_shares": {"O": 0.93, "Si": 0.03, "Hf": 0.01, "Li": 0.03, "Mo": 0.0}, "lowest_empty_state_shares": {"O": 0.37, "Si": 0.02, "Hf": 0.02, "Li": 0.01, "Mo": 0.59}, "threshold_shift_V": -0.783, "largest_force_left_eV_per_angstrom": 0.106, "dopants": {"Li": {"effective_coordination_number": 2.89, "oxygen_bond_angstrom": 1.951, "share_of_its_oxygens_on_Si": 0.75, "share_of_its_oxygens_on_Hf": 0.08}, "Mo": {"effective_coordination_number": 4.13, "oxygen_bond_angstrom": 1.803, "share_of_its_oxygens_on_Si": 0.44, "share_of_its_oxygens_on_Hf": 0.22}}, "Si_O_Si_bridges": 40, "oxygens_on_one_Si": 17, "O_O_bonds": 0}, "structure_from_the_learned_potentials": {"cell_angstrom": [10.5, 10.5, 29.0], "elements": "O O Si O Si Si Si O O O O Si O O O O O O O Si O Si O Si O Si Si O O Si O Si O O O O O Si O O Si O Si Si O O Si O O O O Si Si O O O Si O Si O O O O O O O O Si O Si Si O Hf O O Hf O Hf O O Hf O Hf O O O O O Hf Hf O O Hf O O O O Hf O O Hf O O O O O O O Hf Hf O O O O Hf O Hf O Hf Hf O O Hf Hf Hf O O Hf O O Hf O Hf O O O O Hf O Hf O O O O O Li Mo Li Li Li O O O O O O Mo O Li Li O", "tags": "01110001101101101001010101101101101111000100010111111011000110001001110122111111122221211221121121211211112212212122222112221121222221112211212111111111111111111", "positions_angstrom": [[1.367, 3.552, 9.275], [8.034, 3.529, 13.553], [6.851, 4.89, 9.764], [6.77, 0.642, 13.976], [2.68, 0.043, 7.48], [1.785, 3.06, 7.779], [7.221, 2.867, 6.164], [9.791, 9.365, 17.901], [7.961, 8.024, 11.094], [1.906, 1.447, 7.712], [6.448, 10.155, 11.603], [2.996, 6.788, 11.871], [5.672, 4.278, 8.867], [5.691, 4.24, 14.145], [4.107, 5.944, 12.742], [3.459, 10.0, 8.826], [3.145, 6.397, 18.149], [0.466, 3.497, 6.854], [2.461, 7.602, 8.806], [0.405, 2.264, 12.035], [6.526, 1.433, 5.763], [1.238, 8.706, 13.604], [8.234, 2.994, 7.516], [7.694, 9.601, 10.772], [9.153, 5.465, 6.786], [7.16, 3.825, 14.914], [5.646, 0.036, 12.968], [6.089, 9.77, 6.997], [9.055, 10.406, 11.002], [1.966, 0.15, 18.663], [8.081, 5.749, 9.105], [0.146, 10.086, 10.933], [1.525, 3.459, 11.932], [5.876, 3.805, 6.377], [3.759, 3.448, 10.608], [8.561, 5.569, 11.997], [6.231, 6.0, 10.814], [2.293, 4.058, 10.597], [10.291, 7.312, 8.099], [7.688, 7.738, 7.574], [4.943, 3.433, 7.688], [5.259, 9.135, 13.751], [8.811, 6.591, 7.907], [9.366, 3.856, 6.634], [3.839, 0.305, 6.332], [3.662, 8.034, 10.951], [5.399, 0.698, 6.729], [2.323, 5.686, 10.845], [9.556, 3.004, 11.527], [6.97, 2.443, 15.716], [1.947, 7.341, 12.979], [7.386, 6.686, 11.781], [8.359, 3.936, 12.017], [5.242, 8.067, 8.787], [7.234, 3.704, 10.835], [4.63, 4.925, 16.412], [3.756, 8.474, 9.358], [8.5, 3.417, 5.244], [6.584, 8.789, 8.164], [1.426, 1.549, 19.576], [6.694, 6.984, 13.18], [1.533, 9.385, 7.184], [3.312, 3.668, 7.477], [7.314, 9.8, 9.213], [4.36, 0.889, 12.645], [0.505, 9.265, 9.576], [5.182, 1.82, 7.919], [6.109, 7.899, 14.366], [1.301, 0.498, 17.132], [6.782, 0.816, 15.602], [1.046, 8.33, 8.362], [0.841, 1.065, 11.0], [8.386, 9.72, 22.221], [4.888, 0.656, 23.748], [8.468, 6.876, 19.624], [3.164, 7.973, 19.596], [1.404, 9.559, 19.879], [5.037, 5.491, 18.368], [6.578, 6.694, 17.97], [4.885, 9.417, 20.07], [10.0, 2.86, 19.574], [10.133, 5.588, 21.94], [1.381, 4.469, 22.225], [3.136, 0.332, 21.937], [3.134, 5.579, 21.93], [4.85, 7.113, 15.097], [10.136, 0.337, 21.929], [0.704, 2.991, 15.957], [9.141, 8.559, 16.07], [6.635, 7.055, 23.322], [1.383, 0.654, 23.75], [6.696, 1.428, 18.176], [5.119, 0.158, 18.37], [1.381, 3.096, 23.699], [3.132, 9.426, 18.19], [9.499, 6.941, 17.185], [4.88, 3.098, 23.703], [8.259, 5.43, 17.876], [3.133, 3.054, 21.743], [8.445, 9.455, 20.115], [6.715, 2.796, 19.679], [8.382, 5.908, 23.756], [9.667, 1.828, 17.953], [1.48, 4.167, 20.09], [1.183, 6.976, 19.603], [8.39, 1.628, 20.084], [10.134, 8.311, 21.742], [6.634, 8.309, 21.739], [6.695, 8.008, 19.62], [10.135, 7.058, 23.328], [4.885, 5.906, 23.744], [4.921, 6.928, 19.866], [10.136, 3.061, 21.742], [4.94, 1.648, 19.929], [3.135, 7.053, 23.318], [3.135, 8.305, 21.734], [10.136, 1.804, 23.323], [6.636, 0.336, 21.932], [6.636, 1.802, 23.327], [3.218, 2.706, 19.697], [3.311, 1.278, 18.154], [8.386, 0.654, 23.749], [1.384, 9.719, 22.221], [3.135, 1.802, 23.327], [9.982, 8.15, 19.52], [4.69, 4.216, 19.983], [8.384, 8.35, 23.695], [1.419, 5.314, 18.485], [4.884, 8.347, 23.692], [8.387, 3.096, 23.697], [4.884, 4.464, 22.224], [6.636, 5.584, 21.933], [8.385, 4.471, 22.227], [2.614, 3.649, 17.827], [6.737, 9.388, 18.219], [7.82, 4.905, 15.899], [1.387, 8.348, 23.694], [4.886, 9.718, 22.221], [6.598, 4.155, 18.212], [8.418, 0.355, 18.418], [1.387, 5.907, 23.751], [10.138, 4.5, 18.167], [6.63, 3.057, 21.746], [3.072, 1.95, 15.307], [0.533, 9.293, 12.252], [1.393, 3.53, 14.06], [2.048, 2.157, 16.653], [3.894, 9.674, 15.195], [4.898, 4.557, 11.656], [4.109, 1.708, 11.027], [2.304, 9.666, 14.264], [10.488, 8.42, 14.657], [5.399, 0.222, 16.249], [8.392, 4.169, 20.035], [2.663, 4.864, 14.703], [0.431, 1.851, 13.566], [4.312, 5.357, 14.718], [7.332, 8.21, 15.333], [2.645, 0.822, 13.546], [9.813, 1.701, 15.094], [8.21, 0.154, 16.17]]}, "structure_after_r2SCAN": {"cell_angstrom": [10.5, 10.5, 29.0], "elements": "O O Si O Si Si Si O O O O Si O O O O O O O Si O Si O Si O Si Si O O Si O Si O O O O O Si O O Si O Si Si O O Si O O O O Si Si O O O Si O Si O O O O O O O O Si O Si Si O Hf O O Hf O Hf O O Hf O Hf O O O O O Hf Hf O O Hf O O O O Hf O O Hf O O O O O O O Hf Hf O O O O Hf O Hf O Hf Hf O O Hf Hf Hf O O Hf O O Hf O Hf O O O O Hf O Hf O O O O O Li Mo Li Li Li O O O O O O Mo O Li Li O", "tags": "01110001101101101001010101101101101111000100010111111011000110001001110122111111122221211221121121211211112212212122222112221121222221112211212111111111111111111", "positions_angstrom": [[1.367, 3.552, 9.275], [8.059, 3.552, 13.512], [6.847, 4.895, 9.758], [6.653, 0.777, 13.811], [2.68, 0.043, 7.48], [1.785, 3.06, 7.779], [7.221, 2.867, 6.164], [9.68, 9.564, 17.694], [7.948, 8.037, 11.083], [1.906, 1.447, 7.712], [6.389, 10.152, 11.534], [2.94, 6.825, 11.814], [5.672, 4.278, 8.867], [5.671, 4.325, 13.972], [4.092, 6.024, 12.658], [3.459, 10.0, 8.826], [2.985, 6.561, 17.894], [0.466, 3.497, 6.854], [2.461, 7.602, 8.806], [0.408, 2.275, 11.924], [6.526, 1.433, 5.763], [1.232, 8.735, 13.56], [8.234, 2.994, 7.516], [7.678, 9.612, 10.769], [9.153, 5.465, 6.786], [7.106, 3.93, 14.802], [5.549, 0.058, 12.864], [6.089, 9.77, 6.997], [9.042, 10.397, 11.043], [1.81, 0.317, 18.395], [8.081, 5.749, 9.105], [0.141, 10.136, 10.891], [1.562, 3.443, 11.895], [5.876, 3.805, 6.377], [3.783, 3.517, 10.584], [8.555, 5.604, 11.966], [6.221, 6.007, 10.798], [2.304, 4.088, 10.572], [10.291, 7.312, 8.099], [7.688, 7.738, 7.574], [4.943, 3.433, 7.688], [5.233, 9.166, 13.688], [8.811, 6.591, 7.907], [9.366, 3.856, 6.634], [3.839, 0.305, 6.332], [3.642, 8.072, 10.944], [5.399, 0.698, 6.729], [2.271, 5.715, 10.806], [9.589, 3.09, 11.459], [6.839, 2.56, 15.591], [1.874, 7.356, 12.907], [7.37, 6.703, 11.758], [8.378, 3.973, 11.982], [5.242, 8.067, 8.787], [7.232, 3.712, 10.827], [4.511, 4.921, 16.264], [3.756, 8.474, 9.358], [8.5, 3.417, 5.244], [6.584, 8.789, 8.164], [1.247, 1.725, 19.328], [6.668, 6.995, 13.151], [1.533, 9.385, 7.184], [3.312, 3.668, 7.477], [7.314, 9.8, 9.213], [4.238, 0.858, 12.512], [0.505, 9.265, 9.576], [5.182, 1.82, 7.919], [6.062, 7.926, 14.311], [1.129, 0.661, 16.876], [6.653, 0.942, 15.432], [1.046, 8.33, 8.362], [0.784, 1.128, 10.821], [8.217, 9.907, 21.961], [4.719, 0.843, 23.488], [8.28, 7.038, 19.469], [2.99, 8.149, 19.34], [1.273, 9.739, 19.62], [4.882, 5.672, 18.151], [6.446, 6.845, 17.763], [4.695, 9.604, 19.82], [9.878, 3.009, 19.319], [9.965, 5.775, 21.679], [1.213, 4.656, 21.965], [2.967, 0.519, 21.676], [2.966, 5.767, 21.67], [4.802, 7.151, 15.044], [9.967, 0.524, 21.668], [0.49, 3.167, 15.668], [9.089, 8.664, 15.944], [6.467, 7.243, 23.061], [1.215, 0.841, 23.489], [6.539, 1.579, 17.954], [4.946, 0.339, 18.147], [1.213, 3.284, 23.439], [2.971, 9.58, 17.902], [9.521, 7.114, 17.188], [4.712, 3.285, 23.443], [8.117, 5.552, 17.785], [2.965, 3.241, 21.483], [8.295, 9.622, 19.864], [6.549, 2.945, 19.438], [8.214, 6.095, 23.495], [9.534, 1.965, 17.715], [1.325, 4.374, 19.823], [1.044, 7.15, 19.397], [8.243, 1.813, 19.848], [9.966, 8.498, 21.482], [6.466, 8.496, 21.478], [6.523, 8.179, 19.385], [9.967, 7.245, 23.067], [4.716, 6.094, 23.484], [4.744, 7.121, 19.629], [9.967, 3.248, 21.481], [4.764, 1.843, 19.681], [2.967, 7.24, 23.058], [2.966, 8.493, 21.474], [9.968, 1.992, 23.063], [6.468, 0.524, 21.671], [6.467, 1.99, 23.066], [3.031, 2.9, 19.442], [3.128, 1.443, 17.926], [8.218, 0.842, 23.489], [1.216, 9.907, 21.96], [2.967, 1.99, 23.067], [9.814, 8.274, 19.263], [4.504, 4.404, 19.735], [8.216, 8.537, 23.434], [1.221, 5.533, 18.208], [4.716, 8.535, 23.432], [8.218, 3.283, 23.437], [4.716, 4.652, 21.964], [6.467, 5.771, 21.673], [8.217, 4.659, 21.966], [2.374, 3.809, 17.568], [6.568, 9.554, 17.998], [7.735, 5.038, 15.772], [1.219, 8.535, 23.433], [4.718, 9.906, 21.96], [6.442, 4.323, 18.01], [8.264, 0.515, 18.203], [1.218, 6.094, 23.49], [9.988, 4.605, 17.928], [6.461, 3.245, 21.486], [2.873, 2.148, 15.086], [0.642, 9.427, 12.212], [1.503, 3.466, 13.89], [1.807, 2.343, 16.411], [3.87, 9.592, 15.2], [4.948, 4.569, 11.7], [4.094, 1.746, 10.936], [2.309, 9.622, 14.289], [10.427, 8.466, 14.542], [5.253, 0.352, 16.044], [8.239, 4.359, 19.754], [2.605, 4.94, 14.52], [0.419, 1.766, 13.421], [4.255, 5.404, 14.576], [7.282, 8.253, 15.273], [2.592, 0.772, 13.506], [9.656, 1.806, 14.852], [8.077, 0.265, 15.975]]}, "run_times": ["melt and quench of 2 cells with the learned potential PET-MAD, 64 runs (161 atoms): 2,026 to 5,312 s each on 4 vCPUs (AMD EPYC, Intel Xeon).", "r²SCAN relaxation, 128 runs (161 atoms): 101 to 1,311 s each on 16 vCPUs (AMD EPYC, Intel Xeon).", "HSE06 single point, 4 runs (161 atoms): 416 to 1,036 s each on 16 vCPUs (AMD EPYC, Intel Xeon)."]}